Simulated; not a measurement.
{"formula": "Tl5ScS4", "space_group": "C2/m", "property": "Bader charges", "method": {"name": "r²SCAN+rVV10, with Bader's analysis of the density", "program": "our DFT code", "known_error": "In our tests on over 100 crystals, our DFT code's and VASP's mean charges of an element differed by 0.01 e in the median, and by about 0.3 e at most, in perchlorates, where our DFT code's match a calculation with all the electrons."}, "notes": ["Sites are numbered by element in the order of the structure's list, and are given only where an element's atoms differ by 0.05 e or more.", "A Bader charge is not an oxidation state: in a salt it's usually smaller, and in an alloy it also counts how the atoms share the space.", "Our own script averages the atoms' charges, and gives any maximum of the density on a bond between two like atoms of a non-metal or metalloid to those atoms.", "The values leave out spin–orbit coupling.", "The remaining notes are on the crystal's structure and ground state.", "Without spin–orbit coupling, a narrow gap in r²SCAN+rVV10 of a compound of Sb, Te, Hg or Tl can be too wide as well as too narrow."], "values": {"mean_charges_e": {"Tl": 0.51, "Sc": 1.88, "S": -1.11}, "charges_of_unlike_sites_e": {"Tl1": 0.57, "Tl2": 0.49, "Tl3": 0.5, "S1": -1.05, "S2": -1.17}, "mean_basin_volumes_Å3": {"Tl": 30.6, "Sc": 10.5, "S": 26.7}}, "structure": {"cell": {"a": 17.681, "b": 3.895, "c": 8.263, "beta": 108.1}, "sites": [["Tl", "2a", 0, 0, 0], ["Tl", "4i", 0.3125, 0, 0.1882], ["Tl", "4i", 0.3435, 0, 0.7064], ["Sc", "2c", 0, 0, 0.5], ["S", "4i", 0.1532, 0, 0.5378], ["S", "4i", 0.4791, 0, 0.2783]], "relaxed_in": "r²SCAN+rVV10", "starting_structure": "a calculated one from the Alexandria database"}, "ground_state": {"method": "r²SCAN+rVV10", "program": "our DFT code", "energy_above_hull_meV_per_atom": 30, "magnetic_order": "none"}, "run_times": {"this_property": ["Our DFT code, r²SCAN+rVV10 single point with Bader charges (10 atoms, 160 k-points): 9 s on 16 vCPUs (Intel Xeon)."]}}